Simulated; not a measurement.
{"formula": "Rh5Ga6", "space_group": "Immm", "property": "electric field gradients and quadrupole couplings", "method": {"name": "r²SCAN", "program": "dft", "known_error": "In our tests on 74 crystals, 83 quadrupole couplings of various elements lay typically 10% from the measured ones, and within 25% four times in five, though small ones can be far off."}, "notes": ["The gradients are for atoms at rest. Vzz is the tensor's principal value of largest size. A coupling is the size of eQVzz/h, for the isotope's tabulated quadrupole moment Q (Stone, IAEA, INDC(NDS)-0833, 2021). A site's number counts its element's sites in the structure's order."], "caution": "Some of these results are doubtful; see the notes after them.", "structure": {"cell": {"a": 4.24, "b": 5.828, "c": 12.732}, "sites": [["Rh", "2a", 0, 0, 0], ["Rh", "4i", 0, 0, 0.3271], ["Rh", "4j", 0.5, 0, 0.1608], ["Ga", "4h", 0, 0.2311, 0.5], ["Ga", "8l", 0, 0.2599, 0.1612]], "relaxed_in": "r²SCAN", "starting_structure": "a calculated one from the Alexandria database"}, "values": {"sites": {"Rh1": {"Vzz_1e21_V_per_m2": 3.82, "asymmetry": 0.05}, "Rh2": {"Vzz_1e21_V_per_m2": -0.54, "asymmetry": 0.26}, "Rh3": {"Vzz_1e21_V_per_m2": -0.74, "asymmetry": 0.44}, "Ga1": {"Vzz_1e21_V_per_m2": 6.3, "asymmetry": 0.79, "Vzz_axis": "along a", "isotope": "69Ga", "quadrupole_coupling_size_MHz": 26.1, "highest_NQR_line_MHz": 14.3}, "Ga2": {"Vzz_1e21_V_per_m2": 5.34, "asymmetry": 0.16, "Vzz_axis": "towards a neighbouring Rh", "isotope": "69Ga", "quadrupole_coupling_size_MHz": 22.1, "highest_NQR_line_MHz": 11.1}}}, "ground_state": {"method": "r²SCAN", "program": "dft", "energy_above_hull_meV_per_atom": 10, "magnetic_order": "none"}, "notes_on_the_results": {"notes": ["By Löwdin's projections, Ga1's p orbital along the axis of Vzz holds 0.63 electrons, and the two across it 0.74 each on average; Ga2's p orbital along the axis of Vzz holds 0.64 electrons, and the two across it 0.75 each on average. These counts move charge from anions to cations, so they compare only between sites with like neighbours, and to about 0.03 electron. In our tests an imbalance of under 0.2 electron followed the gradient poorly.", "At Rh1, Rh2 and Rh3, a coarser mesh of k-points may change the gradient by up to a quarter, or by 0.04 × 10²¹ V/m² where it is small."]}, "run_times": {"this_property": ["r²SCAN single point with electric field gradients (11 atoms, 1,125 k-points): 13 s on 16 vCPUs (AMD EPYC).", "r²SCAN single point with electric field gradients (11 atoms, 540 k-points): 23 s on 4 vCPUs (AMD EPYC).", "r²SCAN single point (11 atoms, 540 k-points): 30 s on 4 vCPUs (AMD EPYC).", "Together these used 7.0 vCPU-minutes."]}}